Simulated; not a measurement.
{"formula": "HfZrNi2Pd2In2", "space_group": "P-4m2", "property": "optical response and colour of a metal", "method": {"name": "r²SCAN", "program": "dft", "known_error": "In our tests on 21 metals, its reflectance near 633 nm missed the measured one by 4 percentage points in the median, but by 19 to 28 in copper, TiN and AuAl₂, and in an earlier test by 38 in VN."}, "notes": ["The spectrum is that of independent particles, without local fields or spin–orbit coupling. The free electrons' damping isn't calculated, but taken as 0.1 eV. The transitions between bands are smeared by 0.1 eV, and their lifetimes, which would smooth peaks and dips, are left out.", "A reflectance is a flat surface's at normal incidence, and the colour is that of its mirror reflection in daylight. They and ε are means over polarisations. The film is free-standing and has that mean ε, and the sunlight is AM1.5G. The sphere is far smaller than the wavelength, and a value for a range is a mean over photon energy. The dip is the lowest clear local minimum from 390 to 750 nm, and its place is only rough.", "The lowest plasmon is taken as the first energy at which ε₁ rises through zero with an ε₂ under 2, or under 5 if that zero is sharp. The strongest peak of energy loss can lie far higher. Over 8 eV ε₁ often grazes zero, so the plasmon can be many eV wide, and another zero could have counted. Its energy hasn't been tested against measurement."], "values": {"unscreened_plasma_energy_of_free_electrons_eV": 4.25, "polarisation_of_plasmon_and_onset": "none, as they are those of the mean ε", "lowest_plasmon_eV": 13.3, "interband_onset_eV": null, "reflectance_percent": {"450 nm": 42, "550 nm": 41, "633 nm": 48, "650 nm": 47}, "permittivity_at_633_nm": {"ε1": 1.6, "ε2": 15}, "dip_in_reflectance": {"wavelength_nm": 720, "reflectance_percent": 44}, "interband_ε2": {"0.5 eV": 47, "0.75 eV": 48, "1 eV": 34, "1.25 eV": 18, "1.5 eV": 12, "2 eV": 15, "3 eV": 11, "5 eV": 8.3}, "colour_CIELAB": {"L*": 71, "a*": 5, "b*": 1, "C*": 5}, "sunlight_absorbed_by_an_opaque_piece_percent": 46, "daylight_through_a_10_nm_film_percent": 34, "width_of_hyperbolic_range_eV": 0.0, "absorption_of_a_small_sphere_in_water_um2_per_um3": {"400 to 700 nm": 16, "700 to 1350 nm": 8.1}, "mean_interband_ε2_from_800_to_2500_nm": 31}, "structure": {"cell": {"a": 4.53, "c": 6.456}, "sites": [["Hf", "1a", 0, 0, 0], ["Zr", "1c", 0.5, 0.5, 0.5], ["Ni", "2g", 0, 0.5, 0.2462], ["Pd", "2g", 0, 0.5, 0.754], ["In", "1b", 0.5, 0.5, 0], ["In", "1d", 0, 0, 0.5]], "relaxed_in": "r²SCAN", "starting_structure": "a calculated one from the Open Quantum Materials Database"}, "ground_state": {"method": "r²SCAN", "program": "dft", "energy_above_hull_meV_per_atom": 54, "magnetic_order": "none"}, "notes_on_the_results": {"notes": ["The free electrons' plasma energy is 4.25 eV (4.2 across c and 4.3 along c). The mean ε₁ first rises through zero at 1.64 eV, but with an ε₂ of 12 that is too damped to count as a plasmon. The lowest zero that is sharp, or has little loss, is the plasmon at 13.30 eV.", "Up to 8 eV, the mean ε₂ of the transitions between bands has local peaks of 17 at 4.1 eV and 9.5 at 5.8 eV. It is already over 1 at 0.3 eV, the lowest energy that is looked at, so no onset is given. A clear window, in which it stays under 1 just above the plasmon, is looked for only where the plasmon lies under 5 eV.", "Between 0.5 and 5 eV, a small sphere of it in water absorbs with its most prominent peak at 3.28 eV, where its cross-section for each volume is 22 μm² per μm³ and ε is 4.3 + 10i. By 5 eV that cross-section has risen further, to 64. The sphere's plasmon needs ε₁ near −3.5 and a small ε₂."]}, "run_times": {"this_property": ["r²SCAN single point with independent-particle optics (8 atoms, 490 k-points, 245-point k-mesh for the optics, 141 bands, k·p interpolation between the k-points): 84 s on 4 vCPUs (AMD EPYC)."]}}